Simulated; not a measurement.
{"formula": "C9H14O2", "space_group": "P2_1", "property": "Bader charges", "method": {"name": "r²SCAN+rVV10, with Bader's analysis of the density", "program": "our DFT code", "known_error": "In our tests on over 100 crystals, our DFT code's and VASP's mean charges of an element differed by 0.01 e in the median, and by about 0.3 e at most, in perchlorates, where our DFT code's match a calculation with all the electrons."}, "notes": ["Sites are numbered by element in the order of the structure's list, and are given only where an element's atoms differ by 0.05 e or more.", "A Bader charge is not an oxidation state: in a salt it's usually smaller, and in an alloy it also counts how the atoms share the space.", "Our own script averages the atoms' charges, and gives any maximum of the density on a bond between two like atoms of a non-metal or metalloid to those atoms.", "The remaining notes are on the crystal's structure and ground state.", "In a crystal of molecules, the gap in r²SCAN+rVV10 was typically 35 to 45% narrower than by G₀W₀ in our tests."], "structure": {"cell": {"a": 5.972, "b": 6.636, "c": 10.022, "beta": 94.59}, "sites": [["C", "2a", 0.0291, 0, 0.1881], ["C", "2a", 0.0795, 0.1059, 0.6871], ["C", "2a", 0.1388, 0.9079, 0.0675], ["C", "2a", 0.1595, 0.6895, 0.3207], ["C", "2a", 0.1811, 0.9221, 0.3084], ["C", "2a", 0.281, 0.622, 0.2002], ["C", "2a", 0.2877, 0.6097, 0.4485], ["C", "2a", 0.3585, 0.808, 0.1312], ["C", "2a", 0.4135, 0.9463, 0.2542], ["H", "2a", 0.039, 0.164, 0.1858], ["H", "2a", 0.0308, 0.8001, 0.0111], ["H", "2a", 0.0751, 0.9418, 0.6787], ["H", "2a", 0.1467, 0.4579, 0.8097], ["H", "2a", 0.1769, 0.1445, 0.7803], ["H", "2a", 0.1674, 0.165, 0.6038], ["H", "2a", 0.1579, 0.9991, 0.4025], ["H", "2a", 0.1908, 0.0225, -0.0018], ["H", "2a", 0.1998, 0.6526, 0.5358], ["H", "2a", 0.2965, 0.4453, 0.4444], ["H", "2a", 0.459, 0.6674, 0.4629], ["H", "2a", 0.4476, 0.1006, 0.2241], ["H", "2a", 0.4535, 0.3699, 0.0169], ["H", "2a", 0.4473, 0.3899, 0.6794], ["O", "2a", 0.3116, 0.4486, 0.1671], ["O", "2a", 0.4789, 0.2598, 0.955]], "relaxed_in": "r²SCAN+rVV10", "starting_structure": "a measured one from the Crystallography Open Database"}, "values": {"mean_charges_e": {"C": 0.17, "H": 0.06, "O": -1.21}, "charges_of_unlike_sites_e": {"C1": -0.01, "C2": -0.03, "C3": -0.03, "C4": 0.03, "C5": 0.02, "C6": 1.0, "C7": -0.02, "C8": 0.59, "C9": -0.03, "H1": 0.03, "H2": 0.03, "H3": 0.02, "H4": 0.02, "H5": 0.05, "H6": -0.01, "H7": 0.0, "H8": 0.05, "H9": 0.01, "H10": 0.01, "H11": 0.01, "H12": 0.06, "H13": 0.63, "H14": 0.0}, "mean_basin_volumes_Å3": {"C": 7.9, "H": 6.3, "O": 17.0}}, "ground_state": {"method": "r²SCAN+rVV10", "program": "our DFT code", "energy_above_hull_meV_per_atom": 128, "magnetic_order": "none"}, "notes_on_the_results": {"notes": ["The basins leave out 2% of the cell, where the density is under 0.001 electrons per bohr³."]}, "run_times": {"this_property": ["Our DFT code, r²SCAN+rVV10 single point with Bader charges (50 atoms, 108 k-points): 23 s on 16 vCPUs (AMD EPYC)."]}}